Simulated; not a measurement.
{"film": "CuAl", "face": "η₂-CuAl(001)", "precursor": "Cu(hfac)(vtms)", "co_reactants": ["Al(CH3)2Cl", "H2"], "abbreviations": {"vtms": "vinyltrimethylsilane, SiC5H12", "Hhfac": "hexafluoroacetylacetone (enol), C5H2O2F6", "hfac": "hexafluoroacetylacetonate, C5HO2F6"}, "about": "A calculated cycle of thermal atomic layer deposition (ALD), in growth on one face of the film itself, so it says nothing of nucleation on another material. Its values are calculated, and use a measurement only where they say so. The precursor and the process may never have been tried, and volatility wasn't calculated. * marks an adsorbed species, (g) a gas and (s) a solid. Formulas show which atoms are joined, and no multiple bonds.", "caveat": "In rev-vdW-DF2's tests of this slab with Cl, CO and an adatom, a finer k-mesh than the energies' moved an energy of adsorption by up to 0.02 eV (1.6%), a wider cell (where the site was the same) by 0.01 eV (1.1%), and more held layers by 0.05 eV (3.6%), where the percentages are of those energies' mean size. The film is taken to be this form of the crystal, though it may grow in another, or be amorphous.", "series": ["Thermal ALD on η₂-CuAl(001) with Al(CH3)2Cl and then H2, in which the metal's precursor changes", "Thermal ALD on η₂-CuAl(001) from Cu(hfac)(vtms), in which the co-reactant changes", "Thermal ALD from Cu(hfac)(vtms) and Al(CH3)2Cl and then H2, in which the film or its face changes"], "conditions": "Cu(hfac)(vtms) at 10 Pa for 2 s, then Al(CH3)2Cl at 100 Pa for 10 s, then H2 at 100 Pa for 10 s, each followed by 5 s in vacuum. Single Al(CH3)2Cl units are in equilibrium with larger molecules, which are taken to land as such units with no barrier.", "method": {"slab": "The slab was cut from the crystal at rev-vdW-DF2's lattice (a = 12.064, b = 4.085, c = 6.914 Å), and is 11.3 Å thick, with its lowest 70% of atoms held and Al and Cu outermost. That cell is monoclinic, with β = 124.9°. In rev-vdW-DF2 it had the lowest surface energy of 43 endings of 6 low-index faces that aren't polar, each in its smallest cell, at chemical potentials midway between those of the film's equilibria with its two neighbouring solids.", "dft": "Plane-wave PAW DFT in our DFT code. Each adsorbed fragment and each step was calculated alone on a slab about 11 to 14 Å wide. Learned potentials proposed poses and paths, and rev-vdW-DF2 gave the structures and the adsorbates' harmonic vibrations. r²SCAN+rVV10, optB88-vdW and RPBE are single points on those. optB88-vdW is close kin to rev-vdW-DF2, so their agreement shows little. RPBE has no dispersion, and can leave a molecule unbound on those structures, which acts as a false barrier to its landing, so its kinetics means little for bulky precursors.", "network": "The steps were listed by rule: the loss of each ligand, the scissions of small fragments, chosen transfers of H and of ligands, and the ways to volatile products. A step outside that list may be faster. A metal complex or silane that any of our cycles doses is taken only in the pose in which it lands, even where a step makes it on the face. Some have a form that is lower by 0.2 to about 2 eV, so such a step can be far too slow. A larger ligand breaks down only by the one or two routes that a rough search with the learned potential PET-MAD found easiest, and takes H in one order. That choice matters: for one Ru precursor, adding other cycles' carbon fragments cut the growth 7 to 600 times, and the precursor's own deposition thousands of times. The co-reactant by itself runs on all this cycle's steps, which depend on the precursor's ligands, so its own deposit, and whether growth counts as self-limited, can differ greatly between cycles on one face.", "rates": "Harmonic transition-state theory, on the adsorbates' own modes less a saddle's lowest, with those under 50 cm⁻¹ raised to that, and ideal gases with their full entropy. There's no tunnelling, and equivalent paths count once. Diffusion and a molecule's landing in its adsorbed state are assumed to have no barrier. An atom joins or leaves a solid, with no barrier, as a bare adatom. On a flat face a lone one usually lies well above the solid, so the last ligand may leave more easily at a real step or island. A metal atom can also do so with one of the face's O, as at a kink, and in a further run with one halogen. Either can give etching, which may or may not be real. Where DFT's layers of a compound film's own elements, or of Al or Zn, gather into islands, atoms also pass straight between those and the solids, which can speed etching as well as growth, though a step's values are a lone adatom's. Other atoms first have to leave theirs.", "simulation": "Our own mean-field rate equations, with 15 sites a nm² and nothing fitted to measurements, ran from the clean face for up to 100 cycles. Residues can go on building up for thousands, so even a growth that isn't marked as still changing may later fall, or stop. By-products never return, one with a metal, Si or B but no C or H leaves no faster than its vapour pressure in that functional allows (where it isn't also a reactant, and the calculated solids and 100 Pa of O2 can make it up; RPBE's is often many powers of ten above the others', and can give false etching), and the face keeps its structure. In a cycle, residues stay on top and block the face, and a solid that their chemical potentials favour is only noted. The precursor was also run by itself, on the steps that all its cycles on this face share, and once more with its metal's carbides, nitrides, oxides and phosphides free to grow and one atomic layer of the film within reach. Any carbon of its own can also become graphite, with no barrier, in a third such run, and in no other. In those three its own O, and its N except on a nitride, are crowded as its other fragments are. No other solid has a surface of its own, so the model can miss the growth of an oxide that ends a real window. The cycles ended sooner only where they repeated exactly, or were very slow to integrate. Any others are marked as still changing if their deposit varied by over 5% plus 0.005 atoms a nm² in the last 30, unless they swing. A swing's mean can depend on the time steps. The metal and each calculated compound of the film's two elements can grow, with no barrier to nucleation or to mixing, though a bare metal atom reaches a compound only through its pure solid, and one atomic layer of the earlier film can react in each cycle, or in the whole of a reactant's run by itself. Many windows rest on that depth. Bare foreign adatoms that are under 1e-20 a site name no solid, unless the face also holds islands of them, or bare carbon chains.", "crowding": "A fragment's binding weakens as in DFT's layers of it, or of one with the same two or more atoms other than H, and steeply beyond the densest, which a small cell can make too sharp for a large ligand. Any other, and NH3, is raised by the layer's spreading pressure times its van der Waals footprint, and if it's volatile by at most its binding. Any attraction in DFT's layers is left out, unless single atoms gather into islands. A gas with a calculated vapour pressure counts as volatile above 1e-4 Pa, a sharp switch that can itself start or stop the growth. Only this cycle's own layers lend their curves, so another cycle on this face may crowd the same fragment differently. A molecule that may lie on top of the layer takes almost no room, so one that evaporates slowly can pile up past a layer. A metal complex's saddle is raised as its reactants are, and any other by the mean of its two sides. There are no hydrogen bonds between unlike species, so NH3 and H2O are hindered too much. In 5678 of our rev-vdW-DF2 calculations of a fragment or a saddle in a layer of another, made after this rule was chosen, the mean rise was 0.52 eV, and 0.80 eV by this rule, whose mean error was 0.50 eV (77% of the rises' mean size). 40% of those layers were of O, CO, Cl or F, and 75% on pure metals. A full layer can jam, since a step's products need their whole size in it, which can give a false lack of growth. Growth can be very sensitive to those sizes: making one residue 7% smaller cut one cycle's a hundredfold, and giving fragments that differ only in H their own sizes, in place of one, moved some onsets by over 200 K, in several functionals alike. The model also assumes that H crowds only H, that bare metal atoms crowd only each other, that a co-reactant's own O, N, halogen, Si, B, Al or Zn species crowd only each other (but for O beside a halide or oxide precursor), and that all the rest crowd each other. In DFT's layers those groups do crowd each other. The assumption stands in for a real layer's defects and for reactions on top of it, so the groups' amounts can add up to more than a real face holds. One further run has a single group. Where a layer was calculated in two cells, and its lone fragment binds more strongly in the wider one than in the narrower, that gain is left out, as is any smaller repulsion."}, "checks_against_measurements": ["This model missed our pass mark against published processes (70% of each outcome right, and temperatures within 50 K, better than guessing their median and 75% in order). So did an earlier version, whose cases guided its changes. It ran at its own doses, on flat faces, and is fitted to no case, but wasn't built blind to any. Growth counted, self-limited or not, at any temperature that the paper tried, unless one foreign solid stayed favoured. The figures are rev-vdW-DF2's. Its new cases are too few for a pass. Of 6 processes that grew the metal, it grew it in 3, but all of those are just old cases with one more dose. In 6 that grew an oxide or a nitride, it grew no metal, but nothing else either. For 7 precursors, its temperatures of decomposition were a mean 219 K from the published ones (42% of the absolute temperature; +162 K with its sign), or 120 K (23%; +40 K) if their carbon can become graphite, against 85 K for guessing their median. Many of the published ones are only upper bounds, and one is disputed. On the old cases, which are no test of the changes, it grew the metal in 19 of the 24 that did (RPBE in 4, and rev-vdW-DF2 in 2 if every adsorbate crowds every other), and wrongly in 3 of the 11 that didn't. It was off by 78 K (16%; +58 K) in 18 lowest reported temperatures of growth, against 47 K for guessing, and by 267 K (50%; +255 K) in 8 of decomposition, or 126 K (24%; +37 K) with graphite, against 86 K. Temperatures outside 50 to 650 °C count as those ends, and without graphite 9 of the 15 precursors didn't decompose below 650 °C. Most of the processes that grew the metal burn the ligands of Ru, Rh or Ir, and none confirms the model's growth from a chloride, or of a silicide or an aluminide.", "The model also missed our pass mark on published processes for Co, Cu, Ni, Pt, W and four nitrides, with no silicide or aluminide among them. They were listed beforehand, but the model was then changed after runs on closely related cycles, and a few weren't calculated. In rev-vdW-DF2 it grew the metal in 13 of 15 that did (7 if every adsorbate crowds every other, and 4 in RPBE), though two of those were only a Cu precursor's own decomposition. The count stayed at 13 until more of nitrogen's steps were added, which made it 14, but that came after these results had been seen, so the gain is no test. It grew the metal in just 2 of 12 more that had been set aside as poorer tests. It grew a conducting nitride in 2 of 10 that did, and only from 450 °C. Of 28 that gave an oxide, another nitride or nothing, it wrongly grew the conductor in 11 (4 with that crowding), and nothing in 14. With O₂ or O₃ as the only co-reactant, all 12 processes of Co, Cu, Ni and W really gave oxides, but it gave the metal in 7. It was off by a mean 122 K (23% of the absolute temperature; +89 K with its sign) in 11 lowest reported temperatures of growth, most of all on the nitrides, against 79 K for guessing their median. In 11 temperatures of decomposition, many only bounds and none on Cu or Ni, it was off by 264 K (51%; +264 K), or 135 K (26%; +84 K) with graphite, against 66 K. Those figures count as 650 °C the 2 that didn't grow below that, and the 7 that didn't decompose (1 with graphite).", "Against the tabulated enthalpies of 26 whole reactions of 12 precursors (halides, carbonyls and RuO₄), for each molecule of precursor, the mean absolute error was 1.57 eV (47% of the mean size) in rev-vdW-DF2, 1.59 (47%) in r²SCAN+rVV10, 1.94 (57%) in optB88-vdW and 1.76 (52%) in RPBE. Every one was too far uphill in every method, so the methods' spread doesn't show this error. VASP repeated three of them in all but RPBE, and was a further 0.05 to 0.36 eV uphill (2% to 13% of the error). In rev-vdW-DF2, 93 differences between them of over 0.3 eV (5.1 on average) were 15% off, and 95% had the right sign. So rev-vdW-DF2 missed our pass mark (0.5 eV and 15%). For 3 that burn two precursors' ligands, the mean absolute error was 5.53 eV (8.9% of the mean size) in rev-vdW-DF2, 4.46 (7.1%) in r²SCAN+rVV10, 5.67 (9.1%) in optB88-vdW and 4.88 (7.8%) in RPBE. So rev-vdW-DF2 missed our pass mark (the same).", "Against 15 barriers of small molecules on Ru, Rh, Ir and NiAl, derived from measurements (three are those of functionals that match molecular beams, one of them RPBE), the mean absolute error was 0.41 eV (46% of the mean size) in rev-vdW-DF2, 0.50 (55%) in r²SCAN+rVV10, 0.35 (39%) in optB88-vdW and 0.16 (18%) in RPBE. On average rev-vdW-DF2 put the 7 from the gas 0.56 eV (77%) too low, the 5 splittings on the surface 0.29 eV (31%) too low and the 3 recombinations 0.28 eV (22%) too high. In rev-vdW-DF2, 29 differences between them of over 0.2 eV (0.87 on average) were 58% off, and 86% had the right sign. So rev-vdW-DF2 missed our pass mark (0.2 eV and 25%, with differences under 50% off and 85% right in sign). RPBE met it. Trends between faces are barely tested. No measured case had a halogen, a precursor or a large ligand, or was on Mo or a silicide.", "Against 9 binding energies of H, O and small molecules on Ru, Rh and Ir, derived from measurements, the mean absolute error was 0.33 eV (29% of the mean size) in rev-vdW-DF2, 0.49 (43%) in r²SCAN+rVV10, 0.33 (29%) in optB88-vdW and 0.29 (25%) in RPBE. In rev-vdW-DF2, all of them were too strong. RPBE's error is mostly that of NH₃ and two alkanes, which it binds too weakly or not at all. In rev-vdW-DF2, 7 differences between them of over 0.2 eV (0.61 on average) were 25% off, and 100% had the right sign. So rev-vdW-DF2 missed our pass mark (0.2 eV and 25%, with differences under 50% off and 85% right in sign). Trends between faces are barely tested. No measured case had a halogen, a precursor or a large ligand, or was on Mo or a compound."], "this_network": {"fragments": 110, "steps": {"with a saddle": 148, "with no saddle on their lowest proposed path": 3, "with an estimated top": 3, "dropped, since a fragment of theirs falls apart by itself": 2, "left out for want of a value": 1}, "layers": 19, "left_out": ["AlH(hfac)* → AlH* + hfac*"]}, "how_steps_are_given": "Each functional's list is the reaction energy and the barrier (electronic, in eV), and log10 of the rate constant per second at 200, 300 and 400 °C. All are for the bare face, and count from reactants that lie apart, so crowding changes them. A rate is the constant times each reactant's coverage, and a landing's is for one site at its dose's pressure. The bonds and the prefactor are rev-vdW-DF2's, and the prefactor goes with the electronic barrier at 300 °C. The lists of fastest steps rank only scissions, chosen transfers and desorption, and not additions or most other reverse steps, which may be faster.", "cycle": {"simulation": "rev-vdW-DF2's at 475 °C", "outcome": "self-limited growth, off the film's composition, with solid Al2O3 favoured", "its last cycle's balance for each Cu atom, to two figures, without traces but with side reactions, which an endless supply of gas can make huge": "Cu(hfac)(vtms)(g) + 88 [Al(CH3)2Cl]2(g) + 2.3e+06 Al(CH3)2Cl(g) + 6.8 H2(g) → 0.1 Cu9Al4(s) + 0.021 Cu3Al(s) + 1.2e+06 Al(CH3)3(g) + 7.5 AlH(CH3)2(g) + 1.2e+06 Al(CH3)Cl2(g) + 420 AlCl3(g) + 1900 AlCl(g) + vtms(g) + 0.25 CH3CCH(g) + 1.9 C2H2(g) + 2 CO(g) + 3800 CH3(g) + 0.78 HCl(g) + 6 HF(g)", "route": "One closed route along that cycle's net flows, for one unit of Cu9Al4. Others run beside it, so its net reaction needn't be the balance.", "net": {"reaction": "9 Cu(hfac)(vtms)(g) + 67 [Al(CH3)2Cl]2(g) + 117/2 H2(g) → Cu9Al4(s) + 63 AlH(CH3)2(g) + 67 Al(CH3)Cl2(g) + 9 vtms(g) + 18 C2H2(g) + 18 CO(g) + 66 CH3(g) + 54 HF(g)", "electronic energy, and free energy at 200, 300 and 400 °C with each gas at 1 bar, in eV": {"rev-vdW-DF2": [278.83, 132.27, 104.5, 76.99], "r²SCAN+rVV10": [286.27, 139.71, 111.93, 84.43], "optB88-vdW": [279.28, 132.72, 104.94, 77.44], "RPBE": [229.66, 83.1, 55.32, 27.82]}, "agreement": "The functionals agree on the sign at 300 °C, where they differ by up to 56.61 eV, or 60% of its mean size.", "by_other_methods": {"about": "Enthalpy at 298 K, partly from measurement. The gases and the solid's free atoms are in each method, in Gaussians, with rev-vdW-DF2's vibrations. The atoms condense by their elements' measured enthalpies of sublimation (CRC Handbook, 2000), and a compound forms from its elements in rev-vdW-DF2. It has no spin–orbit coupling, whose lowering of a heavy atom would put deposition further downhill. No rate or simulation uses it. Against the tabulated enthalpies of 12 reductions of gaseous halides and oxides by H₂, the mean absolute error was 0.46 eV (20% of the mean size) in ωB97M-V, 0.55 (23%) in ωB97M(2) and 0.35 (15%) in CCSD(T). So ωB97M-V missed our pass mark (0.5 eV and 15%). On the 26 reactions by which the slabs' methods were checked, the mean absolute error was 0.72 eV (21% of the mean size) in ωB97M-V, 0.85 (25%) in ωB97M(2) and 0.32 (9.4%) in CCSD(T). On the 3 that burn ligands, the mean absolute error was 1.68 eV (2.7% of the mean size) in ωB97M-V, 1.68 (2.7%) in ωB97M(2) and 0.32 (2.1%) in CCSD(T) (on the 1 that gave a value). No scored case had Rh or Ir.", "enthalpy_at_25_°C_eV": {"CCSD(T)": 259.07, "ωB97M-V": 267.73, "ωB97M(2)": 265.85}}}, "doses": [{"dose": "Cu(hfac)(vtms)", "sum": "9 Cu(hfac)(vtms)(g) → 9 Cu* + 9 vtms(g) + 9 CCCHC(C)O* + 54 F* + 9 O*", "steps": [{"step": "Cu(hfac)(vtms)(g) → Cu(hfac)(vtms)*", "times": "9", "rev-vdW-DF2": [-3.68, 0.0, 3.6, 3.6, 3.5], "r²SCAN+rVV10": [-3.98, 0.0, 3.6, 3.6, 3.5], "optB88-vdW": [-4.07, 0.0, 3.6, 3.6, 3.5], "RPBE": [-1.26, 0.0, 3.6, 3.6, 3.5]}, {"step": "Cu(hfac)(vtms)* → Cu(vtms)* + hfac*, with no saddle by assumption", "times": "9", "note": "Many starts of Cu(hfac)(vtms)* fell apart as they relaxed on the learned potential PET-MAD, so the simulation lets it split and rejoin with no saddle, beside any path that has one. DFT didn't test that.", "reaction_energy_eV": {"rev-vdW-DF2": -0.39, "r²SCAN+rVV10": -0.29, "optB88-vdW": -0.34, "RPBE": -0.62}}, {"step": "hfac* → CF2C(O)CHC(CF3)O* + F*", "times": "9", "rev-vdW-DF2": [-1.87, 0.01, 12.6, 12.6, 12.6], "r²SCAN+rVV10": [-1.89, 0.0, 12.9, 12.8, 12.8], "optB88-vdW": [-1.96, 0.0, 12.7, 12.7, 12.7], "RPBE": [-2.03, 0.06, 12.0, 12.1, 12.1], "bonds_at_the_saddle": "C–F 1.57 Å", "log10_prefactor": 12.6}, {"step": "CF2C(O)CHC(CF3)O* → CF3C(O)CHC(CF)O* + F*", "times": "9", "note": "Its lowest proposed path had no saddle. Any further barrier is the height of a pose on that path over the lowest one.", "rev-vdW-DF2": [-1.8, 0.08, 12.2, 12.3, 12.4], "r²SCAN+rVV10": [-1.74, 0.1, 12.0, 12.1, 12.2], "optB88-vdW": [-1.96, 0.04, 12.5, 12.6, 12.6], "RPBE": [-1.72, 0.14, 11.5, 11.7, 11.9], "log10_prefactor": 13.0}, {"step": "CF3C(O)CHC(CF)O* → CF2C(O)CHC(CF)O* + F*", "times": "9", "rev-vdW-DF2": [-1.53, 0.24, 10.1, 10.5, 10.8], "r²SCAN+rVV10": [-1.55, 0.23, 10.2, 10.6, 10.9], "optB88-vdW": [-1.69, 0.21, 10.4, 10.7, 11.0], "RPBE": [-1.03, 0.4, 8.4, 9.2, 9.7], "bonds_at_the_saddle": "C–F 1.58 Å", "log10_prefactor": 12.6}, {"step": "CF2C(O)CHC(CF)O* → CC(O)CHC(CF2)O* + F*", "times": "9", "rev-vdW-DF2": [-2.48, 0.4, 8.9, 9.6, 10.2], "r²SCAN+rVV10": [-2.61, 0.4, 8.9, 9.6, 10.2], "optB88-vdW": [-2.48, 0.42, 8.6, 9.4, 10.0], "RPBE": [-2.77, 0.37, 9.2, 9.9, 10.4], "bonds_at_the_saddle": "C–F 1.72 Å", "log10_prefactor": 13.1}, {"step": "Cu(vtms)* → Cu* + vtms*", "times": "9", "note": "Its top is the highest of several saddles.", "rev-vdW-DF2": [-0.12, 0.42, 7.9, 8.6, 9.2], "r²SCAN+rVV10": [0.25, 0.52, 6.8, 7.8, 8.4], "optB88-vdW": [-0.27, 0.36, 8.5, 9.1, 9.6], "RPBE": [-0.1, 0.52, 6.8, 7.7, 8.4], "bonds_at_the_saddle": "Cu–C 2.12 Å", "log10_prefactor": 12.3}, {"step": "CC(O)CHC(CF2)O* → CC(O)CHC(CF)O* + F*", "times": "9", "rev-vdW-DF2": [-1.58, 0.18, 11.2, 11.5, 11.7], "r²SCAN+rVV10": [-1.69, 0.16, 11.5, 11.7, 11.9], "optB88-vdW": [-1.72, 0.12, 11.9, 12.1, 12.2], "RPBE": [-1.39, 0.28, 10.2, 10.7, 11.0], "bonds_at_the_saddle": "C–F 1.82 Å", "log10_prefactor": 13.1}, {"step": "vtms* → vtms(g)", "times": "9", "rev-vdW-DF2": [1.67, 1.67, 0.7, 3.7, 5.8], "r²SCAN+rVV10": [1.67, 1.67, 0.7, 3.7, 5.8], "optB88-vdW": [1.82, 1.82, -0.9, 2.4, 4.7], "RPBE": [0.66, 0.66, 11.4, 12.5, 13.1], "log10_prefactor": 18.4}, {"step": "CC(O)CHC(CF)O* → CC(O)CHC(C)O* + F*", "times": "9", "rev-vdW-DF2": [-2.13, 0.15, 12.2, 12.4, 12.6], "r²SCAN+rVV10": [-2.06, 0.29, 10.7, 11.2, 11.5], "optB88-vdW": [-2.17, 0.09, 12.8, 12.9, 13.0], "RPBE": [-2.11, 0.1, 12.8, 12.9, 13.0], "bonds_at_the_saddle": "C–F 1.93 Å", "log10_prefactor": 13.7}, {"step": "CC(O)CHC(C)O* → CCCHC(C)O* + O*", "times": "9", "rev-vdW-DF2": [-0.87, 0.96, 3.5, 5.2, 6.5], "r²SCAN+rVV10": [-0.66, 1.09, 2.1, 4.1, 5.5], "optB88-vdW": [-1.11, 0.77, 5.5, 6.9, 7.9], "RPBE": [-0.94, 0.9, 4.1, 5.8, 6.9], "bonds_at_the_saddle": "C–O 1.90 Å", "log10_prefactor": 13.7}]}, {"dose": "Al(CH3)2Cl", "sum": "67 [Al(CH3)2Cl]2(g) + 9 Cu* + 9 CCCHC(C)O* + 9 O* → Cu9Al4(s) + 63 AlH(CH3)2(g) + 67 Al(CH3)Cl2(g) + 9 CCCCC* + 18 CO(g) + 57 CH3(g)", "steps": [{"step": "[Al(CH3)2Cl]2(g) → 2 Al(CH3)2Cl*", "times": "67", "rev-vdW-DF2": [-1.94, 0.0, 4.4, 2.6, 1.0], "r²SCAN+rVV10": [-2.22, 0.0, 4.7, 3.8, 2.2], "optB88-vdW": [-1.97, 0.0, 4.5, 3.0, 1.4], "RPBE": [-0.6, 0.0, 1.1, -0.8, -2.5]}, {"step": "CCCHC(C)O* → CHCC* + CCO*", "times": "9", "rev-vdW-DF2": [0.82, 1.5, -1.4, 1.3, 3.3], "r²SCAN+rVV10": [0.83, 1.46, -1.0, 1.6, 3.5], "optB88-vdW": [0.73, 1.5, -1.4, 1.4, 3.3], "RPBE": [0.56, 1.14, 2.5, 4.5, 6.0], "bonds_at_the_saddle": "C–C 2.09 Å", "log10_prefactor": 14.5}, {"step": "Al(CH3)2Cl* → Al(CH3)2* + Cl*", "times": "67", "rev-vdW-DF2": [0.17, 0.46, 8.4, 9.2, 9.8], "r²SCAN+rVV10": [0.27, 7.5, 8.5, 9.2], "optB88-vdW": [0.15, 0.44, 8.6, 9.4, 10.0], "RPBE": [0.18, 0.47, 8.3, 9.2, 9.8], "bonds_at_the_saddle": "Al–Cl 3.79 Å", "log10_prefactor": 13.3}, {"step": "Al(CH3)2Cl* → Al(CH3)Cl* + CH3*", "times": "67", "rev-vdW-DF2": [-0.12, 7.1, 8.1, 8.8], "r²SCAN+rVV10": [0.09, 0.65, 6.0, 7.2, 8.0], "optB88-vdW": [-0.2, 0.54, 7.2, 8.2, 8.9], "RPBE": [-0.18, 0.59, 6.7, 7.7, 8.5], "bonds_at_the_saddle": "Al–C 2.60 Å", "log10_prefactor": 12.9}, {"step": "Al(CH3)2* → Al(CH3)* + CH3*", "times": "67", "rev-vdW-DF2": [-0.18, 0.36, 9.6, 10.2, 10.7], "r²SCAN+rVV10": [0.06, 0.47, 8.4, 9.3, 9.9], "optB88-vdW": [-0.29, 0.32, 10.1, 10.7, 11.1], "RPBE": [-0.4, 0.3, 10.3, 10.8, 11.3], "bonds_at_the_saddle": "Al–C 3.56 Å", "log10_prefactor": 13.5}, {"step": "Al(CH3)Cl* + Cl* → Al(CH3)Cl2*", "times": "67", "rev-vdW-DF2": [-0.22, 0.28, 9.4, 9.9, 10.3], "r²SCAN+rVV10": [-0.39, 0.33, 8.9, 9.5, 9.9], "optB88-vdW": [-0.18, 0.25, 9.7, 10.2, 10.5], "RPBE": [-0.19, 0.33, 8.9, 9.5, 9.9], "bonds_at_the_saddle": "Al–Cl 3.48 Å", "log10_prefactor": 12.4}, {"step": "Al(CH3)Cl2* → Al(CH3)Cl2(g)", "times": "67", "rev-vdW-DF2": [2.06, 2.06, -3.8, -0.2, 2.3], "r²SCAN+rVV10": [2.23, 2.23, -5.7, -1.7, 1.0], "optB88-vdW": [2.12, 2.12, -4.5, -0.8, 1.8], "RPBE": [1.25, 1.25, 4.7, 6.9, 8.4], "log10_prefactor": 17.9}, {"step": "CHCC* → CCC* + H*", "times": "9", "rev-vdW-DF2": [1.41, 2.21, -8.5, -4.7, -2.0], "r²SCAN+rVV10": [1.53, 2.34, -9.9, -5.8, -2.9], "optB88-vdW": [1.38, 2.23, -8.7, -4.8, -2.1], "RPBE": [1.54, 2.35, -9.9, -5.8, -3.0], "bonds_at_the_saddle": "C–H 1.67 Å", "log10_prefactor": 14.8}, {"step": "CCO* → C2* + O*", "times": "9", "rev-vdW-DF2": [-0.35, 0.79, 4.6, 6.0, 7.0], "r²SCAN+rVV10": [-0.41, 0.9, 3.5, 5.1, 6.2], "optB88-vdW": [-0.48, 0.73, 5.3, 6.5, 7.4], "RPBE": [-0.19, 1.17, 0.6, 2.7, 4.1], "bonds_at_the_saddle": "C–O 1.77 Å", "log10_prefactor": 13.0}, {"step": "CCC* + C2* → CCCCC*", "times": "9", "rev-vdW-DF2": [-1.25, 0.49, 7.3, 8.2, 8.8], "r²SCAN+rVV10": [-0.95, 6.6, 7.6, 8.3], "optB88-vdW": [-1.32, 0.53, 6.8, 7.8, 8.5], "RPBE": [-1.38, 0.58, 6.3, 7.4, 8.1], "bonds_at_the_saddle": "C–C 2.11 Å", "log10_prefactor": 12.5}, {"step": "Al(CH3)* → Al* + CH3*", "times": "4", "rev-vdW-DF2": [-0.15, 0.39, 7.7, 8.5, 9.0], "r²SCAN+rVV10": [-0.12, 0.43, 7.3, 8.1, 8.7], "optB88-vdW": [-0.17, 0.39, 7.8, 8.5, 9.0], "RPBE": [0.01, 0.63, 5.2, 6.3, 7.1], "bonds_at_the_saddle": "Al–C 3.16 Å", "log10_prefactor": 11.9}, {"step": "CH3* → CH2* + H*", "times": "18", "rev-vdW-DF2": [0.47, 1.75, -4.9, -2.0, 0.1], "r²SCAN+rVV10": [0.65, 1.89, -6.4, -3.1, -0.9], "optB88-vdW": [0.37, 1.79, -5.3, -2.3, -0.1], "RPBE": [0.61, 1.88, -6.2, -3.0, -0.8], "bonds_at_the_saddle": "C–H 1.62 Å", "log10_prefactor": 13.5}, {"step": "CH2* → CH* + H*", "times": "18", "rev-vdW-DF2": [0.48, 1.59, -2.5, 0.2, 2.2], "r²SCAN+rVV10": [0.37, 1.44, -0.9, 1.6, 3.3], "optB88-vdW": [0.49, 1.7, -3.6, -0.7, 1.4], "RPBE": [0.56, 1.73, -4.0, -1.0, 1.2], "bonds_at_the_saddle": "C–H 1.79 Å", "log10_prefactor": 14.2}, {"step": "CH3* → CH3(g)", "times": "57", "rev-vdW-DF2": [2.46, 2.46, -9.4, -5.0, -2.0], "r²SCAN+rVV10": [2.31, 2.31, -7.8, -3.7, -0.9], "optB88-vdW": [2.5, 2.5, -9.7, -5.3, -2.2], "RPBE": [2.09, 2.09, -5.4, -1.8, 0.8], "log10_prefactor": 16.6}, {"step": "CH* + O* → HCO*", "times": "18", "rev-vdW-DF2": [0.97, 1.59, -3.9, -0.9, 1.2], "r²SCAN+rVV10": [1.02, 1.7, -5.0, -1.8, 0.4], "optB88-vdW": [1.08, 1.62, -4.1, -1.2, 1.0], "RPBE": [0.84, 1.63, -4.2, -1.2, 0.9], "bonds_at_the_saddle": "C–O 2.27 Å", "log10_prefactor": 13.1}, {"step": "HCO* → CO* + H*", "times": "18", "rev-vdW-DF2": [0.73, 0.85, 6.1, 7.5, 8.5], "r²SCAN+rVV10": [0.79, 0.91, 5.5, 7.0, 8.1], "optB88-vdW": [0.7, 0.87, 5.9, 7.4, 8.4], "RPBE": [0.71, 7.6, 8.7, 9.5], "bonds_at_the_saddle": "C–H 1.70 Å", "log10_prefactor": 15.0}, {"step": "Al(CH3)* + H* → AlH(CH3)*", "times": "63", "rev-vdW-DF2": [-0.35, 0.47, 8.3, 9.2, 9.8], "r²SCAN+rVV10": [-0.52, 0.4, 9.1, 9.8, 10.3], "optB88-vdW": [-0.3, 0.56, 7.3, 8.4, 9.1], "RPBE": [-0.29, 0.52, 7.8, 8.7, 9.4], "bonds_at_the_saddle": "Al–H 2.55 Å", "log10_prefactor": 13.3}, {"step": "AlH(CH3)* + CH3* → AlH(CH3)2*", "times": "63", "note": "Its lowest proposed path had no saddle. Any further barrier is the height of a pose on that path over the lowest one.", "rev-vdW-DF2": [0.3, 0.5, 7.8, 8.8, 9.5], "r²SCAN+rVV10": [0.08, 0.4, 8.8, 9.6, 10.2], "optB88-vdW": [0.39, 0.53, 7.4, 8.5, 9.2], "RPBE": [0.43, 0.52, 7.3, 8.2, 8.8], "log10_prefactor": 13.1}, {"step": "AlH(CH3)2* → AlH(CH3)2(g)", "times": "63", "rev-vdW-DF2": [1.75, 1.75, 0.3, 3.3, 5.5], "r²SCAN+rVV10": [2.03, 2.03, -2.7, 0.9, 3.4], "optB88-vdW": [1.75, 1.75, 0.3, 3.4, 5.5], "RPBE": [1.03, 1.03, 8.1, 9.8, 10.9], "log10_prefactor": 18.8}, {"step": "CO* → CO(g)", "times": "18", "rev-vdW-DF2": [0.77, 0.77, 7.7, 8.9, 9.8], "r²SCAN+rVV10": [0.79, 0.79, 7.4, 8.7, 9.6], "optB88-vdW": [0.8, 0.8, 7.3, 8.7, 9.6], "RPBE": [0.46, 0.46, 11.0, 11.7, 12.1], "log10_prefactor": 15.7}, {"step": "Cu* → Cu(s)", "times": "9", "reaction_energy_eV": {"rev-vdW-DF2": -0.56, "r²SCAN+rVV10": -0.84, "optB88-vdW": -0.5, "RPBE": -0.47}}, {"step": "9/4 Cu(s) + Al* → 1/4 Cu9Al4(s)", "times": "4", "reaction_energy_eV": {"rev-vdW-DF2": -0.84, "r²SCAN+rVV10": -1.13, "optB88-vdW": -0.69, "RPBE": -0.91}}]}, {"dose": "H2", "sum": "9 CCCCC* + 117/2 H2(g) + 54 F* → 18 C2H2(g) + 9 CH3(g) + 54 HF(g)", "steps": [{"step": "CCCCC* → CCC* + C2*", "times": "9", "rev-vdW-DF2": [1.25, 1.74, -5.1, -2.0, 0.2], "r²SCAN+rVV10": [0.95, 1.5, -2.6, 0.1, 2.0], "optB88-vdW": [1.32, 1.85, -6.3, -3.0, -0.6], "RPBE": [1.38, 1.96, -7.6, -4.0, -1.5], "bonds_at_the_saddle": "C–C 2.11 Å", "log10_prefactor": 13.3}, {"step": "CCC* → C2* + C*", "times": "9", "rev-vdW-DF2": [-0.05, 1.07, 2.2, 4.1, 5.5], "r²SCAN+rVV10": [-0.11, 1.12, 1.6, 3.6, 5.1], "optB88-vdW": [-0.13, 1.1, 1.9, 3.9, 5.3], "RPBE": [-0.12, 1.09, 1.9, 3.9, 5.3], "bonds_at_the_saddle": "C–C 1.97 Å", "log10_prefactor": 13.5}, {"step": "H2(g) → H2*", "times": "117/2", "rev-vdW-DF2": [-0.05, 0.0, 5.8, 5.7, 5.7], "r²SCAN+rVV10": [-0.05, 0.0, 5.8, 5.7, 5.7], "optB88-vdW": [-0.06, 0.0, 5.8, 5.7, 5.7], "RPBE": [0.01, 0.01, 5.8, 5.7, 5.7]}, {"step": "H2* → 2 H*", "times": "117/2", "rev-vdW-DF2": [-0.36, 0.49, 6.2, 6.9, 7.3], "r²SCAN+rVV10": [-0.34, 0.64, 4.6, 5.6, 6.2], "optB88-vdW": [-0.46, 0.47, 6.5, 7.1, 7.5], "RPBE": [-0.26, 0.63, 4.7, 5.7, 6.3], "bonds_at_the_saddle": "H–H 0.97 Å", "log10_prefactor": 11.2}, {"step": "C2* + H* → CHC*", "times": "18", "rev-vdW-DF2": [-0.29, 0.59, 6.5, 7.6, 8.3], "r²SCAN+rVV10": [-0.19, 0.69, 5.5, 6.8, 7.6], "optB88-vdW": [-0.25, 0.66, 5.8, 7.0, 7.9], "RPBE": [-0.43, 0.7, 5.4, 6.6, 7.5], "bonds_at_the_saddle": "C–H 1.77 Å", "log10_prefactor": 12.8}, {"step": "CHC* + H* → C2H2*", "times": "18", "rev-vdW-DF2": [-0.93, 0.63, 5.5, 6.6, 7.4], "r²SCAN+rVV10": [-0.93, 0.64, 5.4, 6.5, 7.3], "optB88-vdW": [-0.89, 0.76, 4.1, 5.5, 6.5], "RPBE": [-0.95, 0.85, 3.1, 4.7, 5.7], "bonds_at_the_saddle": "C–H 1.67 Å", "log10_prefactor": 12.2}, {"step": "C2H2* → C2H2(g)", "times": "18", "rev-vdW-DF2": [2.06, 2.06, -4.7, -1.0, 1.6], "r²SCAN+rVV10": [2.07, 2.07, -4.9, -1.1, 1.5], "optB88-vdW": [2.17, 2.17, -5.9, -2.0, 0.7], "RPBE": [1.59, 1.59, 0.3, 3.1, 5.1], "log10_prefactor": 17.0}, {"step": "C* + H* → CH*", "times": "9", "rev-vdW-DF2": [-0.83, 1.09, 1.8, 3.8, 5.2], "r²SCAN+rVV10": [-1.11, 1.11, 1.6, 3.6, 5.0], "optB88-vdW": [-0.73, 1.17, 1.0, 3.1, 4.7], "RPBE": [-0.84, 1.13, 1.4, 3.5, 4.9], "bonds_at_the_saddle": "C–H 1.81 Å", "log10_prefactor": 13.4}, {"step": "CH* + H* → CH2*", "times": "9", "rev-vdW-DF2": [-0.48, 1.11, 1.5, 3.5, 5.0], "r²SCAN+rVV10": [-0.37, 1.07, 1.8, 3.8, 5.2], "optB88-vdW": [-0.49, 1.21, 0.4, 2.7, 4.2], "RPBE": [-0.56, 1.17, 0.8, 3.0, 4.5], "bonds_at_the_saddle": "C–H 1.79 Å", "log10_prefactor": 13.3}, {"step": "CH2* + H* → CH3*", "times": "9", "rev-vdW-DF2": [-0.47, 1.28, -0.2, 2.1, 3.8], "r²SCAN+rVV10": [-0.65, 1.24, 0.2, 2.5, 4.1], "optB88-vdW": [-0.37, 1.42, -1.7, 0.9, 2.7], "RPBE": [-0.61, 1.27, -0.1, 2.2, 3.8], "bonds_at_the_saddle": "C–H 1.62 Å", "log10_prefactor": 13.4}, {"step": "CH3* → CH3(g)", "times": "9", "values": "as above"}, {"step": "F* + H* → HF*", "times": "54", "rev-vdW-DF2": [1.7, 1.77, -5.6, -2.2, 0.1], "r²SCAN+rVV10": [1.68, 1.75, -5.3, -2.0, 0.3], "optB88-vdW": [1.9, 1.97, -7.7, -4.0, -1.4], "RPBE": [1.69, 1.82, -5.7, -2.5, -0.2], "bonds_at_the_saddle": "F–H 1.20 Å", "log10_prefactor": 13.3}, {"step": "HF* → HF(g)", "times": "54", "rev-vdW-DF2": [0.42, 0.42, 10.6, 11.3, 11.8], "r²SCAN+rVV10": [0.51, 0.51, 9.7, 10.6, 11.2], "optB88-vdW": [0.42, 0.42, 10.6, 11.3, 11.8], "RPBE": [0.16, 0.16, 13.0, 13.1, 13.1], "log10_prefactor": 15.0}]}]}, "competing_reactions": {"fastest_steps_of_each_reactant_and_ligand": {"Cu(hfac)(vtms)*": [{"step": "Cu(hfac)(vtms)* → Cu(vtms)* + hfac*, with no saddle by assumption", "values": "as above"}, {"step": "Cu(hfac)(vtms)* → Cu(vtms)* + hfac*", "rev-vdW-DF2": [-0.39, 0.3, 9.3, 9.9, 10.3], "r²SCAN+rVV10": [-0.29, 0.47, 7.6, 8.4, 9.1], "optB88-vdW": [-0.34, 0.26, 9.8, 10.3, 10.6], "RPBE": [-0.62, 0.04, 12.2, 12.2, 12.3], "bonds_at_the_saddle": "Cu–O 3.20 Å", "log10_prefactor": 12.6}, {"step": "Cu(hfac)(vtms)* → Cu(hfac)* + vtms*", "note": "Its top isn't a converged saddle, but is held where a learned potential's was.", "rev-vdW-DF2": [-0.63, 0.61, 6.9, 8.0, 8.8], "r²SCAN+rVV10": [-0.49, 0.68, 6.2, 7.5, 8.3], "optB88-vdW": [-0.65, 0.6, 7.0, 8.1, 8.9], "RPBE": [-0.73, 0.27, 10.6, 11.1, 11.4], "log10_prefactor": 13.4}, {"step": "Cu(hfac)(vtms)* → Cu(hfac)(vtms)(g)", "rev-vdW-DF2": [3.68, 3.68, -19.8, -13.0, -8.3], "r²SCAN+rVV10": [3.98, 3.98, -23.0, -15.7, -10.6], "optB88-vdW": [4.07, 4.07, -24.0, -16.5, -11.2], "RPBE": [1.26, 1.26, 6.0, 8.3, 9.8], "log10_prefactor": 19.3}], "Al(CH3)2Cl*": [{"step": "Al(CH3)2Cl* → Al(CH3)2* + Cl*", "values": "as above"}, {"step": "Al(CH3)2Cl* → Al(CH3)Cl* + CH3*", "values": "as above"}, {"step": "Al(CH3)2Cl* → Al(CH3)2Cl(g)", "rev-vdW-DF2": [1.61, 1.61, 1.6, 4.4, 6.4], "r²SCAN+rVV10": [1.83, 1.83, -0.8, 2.5, 4.7], "optB88-vdW": [1.65, 1.65, 1.2, 4.1, 6.1], "RPBE": [0.77, 0.77, 10.6, 11.8, 12.7], "log10_prefactor": 18.6}], "H2*": [{"step": "H2* → H2(g)", "rev-vdW-DF2": [0.05, 0.05, 12.0, 12.0, 11.9], "r²SCAN+rVV10": [0.05, 0.05, 12.1, 12.0, 11.9], "optB88-vdW": [0.06, 0.06, 11.9, 11.9, 11.8], "RPBE": [-0.01, 0.0, 12.7, 12.5, 12.4], "log10_prefactor": 12.4}, {"step": "H2* → 2 H*", "values": "as above"}], "vtms*": [{"step": "vtms* → vtms(g)", "values": "as above"}, {"step": "vtms* → Si(CH3)2(CHCH2)* + CH3*", "rev-vdW-DF2": [-0.17, 1.59, -3.9, -1.0, 1.0], "r²SCAN+rVV10": [-0.08, 1.64, -4.5, -1.5, 0.6], "optB88-vdW": [-0.22, 1.62, -4.2, -1.3, 0.8], "RPBE": [-0.03, 1.78, -5.9, -2.7, -0.4], "bonds_at_the_saddle": "Si–C 2.61 Å", "log10_prefactor": 12.9}, {"step": "vtms* → Si(CH3)3* + CH2CH*", "rev-vdW-DF2": [0.68, 1.68, -4.9, -1.7, 0.5], "r²SCAN+rVV10": [0.9, 1.77, -5.8, -2.5, -0.2], "optB88-vdW": [0.61, 1.71, -5.1, -2.0, 0.3], "RPBE": [0.73, 1.75, -5.6, -2.4, -0.1], "bonds_at_the_saddle": "C–Si 2.69 Å", "log10_prefactor": 13.0}], "hfac*": [{"step": "hfac* → CF2C(O)CHC(CF3)O* + F*", "values": "as above"}, {"step": "hfac* → CF3C(O)CC(CF3)O* + H*", "rev-vdW-DF2": [0.68, 1.77, -3.5, -0.4, 1.7], "r²SCAN+rVV10": [0.75, 1.81, -3.9, -0.8, 1.4], "optB88-vdW": [0.67, 1.91, -4.9, -1.7, 0.6], "RPBE": [1.67, -2.4, 0.5, 2.5], "bonds_at_the_saddle": "C–H 1.56 Å", "log10_prefactor": 15.1}], "CH3*": [{"step": "CH3* → CH2* + H*", "values": "as above"}, {"step": "CH3* → CH3(g)", "values": "as above"}]}, "the_precursor_alone": {"about": "One dose and purge of the precursor on the clean face at 400 °C, in rev-vdW-DF2's simulation.", "gases_given_off_less_taken_up_per_nm2": {"Cu(hfac)(vtms)(g)": -1.0, "vtms(g)": 1.0}, "left_on_each_nm2": {"F*": 6.1, "O*": 1.0, "CCCHC(C)O*": 1.0, "Al*": 0.78, "Cu*": 0.3}, "one_of_its_routes": "4/5 CuAl(s) + Cu(hfac)(vtms)(g) → 1/5 Cu9Al4(s) + vtms(g) + CCCHC(C)O* + 6 F* + O*", "steps": [{"step": "Cu(hfac)(vtms)(g) → Cu(hfac)(vtms)*", "values": "as above"}, {"step": "Cu(hfac)(vtms)* → Cu(vtms)* + hfac*, with no saddle by assumption", "values": "as above"}, {"step": "hfac* → CF2C(O)CHC(CF3)O* + F*", "values": "as above"}, {"step": "CF2C(O)CHC(CF3)O* → CF3C(O)CHC(CF)O* + F*", "values": "as above"}, {"step": "CF3C(O)CHC(CF)O* → CF2C(O)CHC(CF)O* + F*", "values": "as above"}, {"step": "CF2C(O)CHC(CF)O* → CC(O)CHC(CF2)O* + F*", "values": "as above"}, {"step": "Cu(vtms)* → Cu* + vtms*", "values": "as above"}, {"step": "CC(O)CHC(CF2)O* → CC(O)CHC(CF)O* + F*", "values": "as above"}, {"step": "vtms* → vtms(g)", "values": "as above"}, {"step": "CC(O)CHC(CF)O* → CC(O)CHC(C)O* + F*", "values": "as above"}, {"step": "CC(O)CHC(C)O* → CCCHC(C)O* + O*", "values": "as above"}, {"step": "Cu* → Cu(s)", "values": "as above"}, {"step": "9/5 CuAl(s) → 1/5 Cu9Al4(s) + Al*", "times": "4/9", "reaction_energy_eV": {"rev-vdW-DF2": 0.4, "r²SCAN+rVV10": 0.63, "optB88-vdW": 0.31, "RPBE": 0.45}}, {"step": "9/4 Cu(s) + Al* → 1/4 Cu9Al4(s)", "times": "4/9", "values": "as above"}]}, "by_thermodynamics": {"about": "Each reactant's most favourable overall reaction by itself or with the film, whatever its rate, among the calculated solids and this network's gases, by rev-vdW-DF2's free energy at 300 °C.", "Cu(hfac)(vtms)": {"reaction": "103/5 CuAl(s) + Cu(hfac)(vtms)(g) → 12/5 Cu9Al4(s) + 2/3 Al2O3(s) + 23/12 Al4C3(s) + 2 AlF3(s) + SiC(s) + 13/4 CH4(g)", "electronic energy, and free energy at 200, 300 and 400 °C with each gas at 1 bar, in eV": {"rev-vdW-DF2": [-25.85, -26.43, -26.47, -26.54], "r²SCAN+rVV10": [-28.18, -28.76, -28.81, -28.87], "optB88-vdW": [-27.76, -28.33, -28.38, -28.45], "RPBE": [-21.01, -21.59, -21.64, -21.7]}, "agreement": "The functionals agree on the sign at 300 °C, where they differ by up to 7.17 eV, or 27% of its mean size."}, "Al(CH3)2Cl": {"reaction": "Al(CH3)2Cl(g) → 1/6 Al4C3(s) + 1/3 AlCl3(s) + 3/2 CH4(g)", "electronic energy, and free energy at 200, 300 and 400 °C with each gas at 1 bar, in eV": {"rev-vdW-DF2": [-1.28, -1.12, -1.09, -1.06], "r²SCAN+rVV10": [-1.42, -1.27, -1.24, -1.2], "optB88-vdW": [-1.3, -1.15, -1.12, -1.08], "RPBE": [-0.7, -0.54, -0.51, -0.48]}, "agreement": "The functionals agree on the sign at 300 °C, where they differ by up to 0.73 eV, or 74% of its mean size."}, "H2": "none"}, "decomposition_in_the_gas": {"method": "Single points in Gaussian bases in our DFT code, on PBE0-D3(BJ) structures, for the single steps that a search with the learned potential OrbMol-v2 found likeliest. Saddles have transition-state theory's rates, and bonds that break without one a ceiling, from rejoining at every collision. The rates are for 10 Pa of the vapour in 100 Pa of N2, and are forward ones alone, so less is lost where the products rejoin. Surfaces, chains and routes of several steps aren't counted, and can be far faster. Against 5 measured rates of silanes' and aluminium alkyls' eliminations at high pressure, the rates were off by a mean factor of 18.1 in ωB97M-V, 19.8 in PBE0-D3(BJ) and 86.0 in r²SCAN-D4. As free-energy barriers, in ωB97M-V, 8 differences between them of over 0.2 eV (0.68 on average) were 29% off, and 100% had the right sign. So ωB97M-V missed our pass mark (tenfold, with differences under 50% off and 85% right in sign). No transition metal's rate was checked, nor the slowing at low pressure. These rates aren't in the simulation.", "Cu(hfac)(vtms)": {"fastest_at_400_°C": "Cu(hfac)(vtms) → Cu(hfac) + vtms", "log10 of a ceiling on the calculated channels' forward rate per second at 200, 300 and 400 °C": {"ωB97M-V": [1.1, 4.4, 6.4], "PBE0-D3(BJ)": [-0.4, 3.1, 5.6], "r²SCAN-D4": [-4.1, 0.1, 3.0], "ωB97M(2)": [-2.0, 1.8, 4.5], "CCSD(T)": [-1.2, 2.4, 5.0]}}, "Al(CH3)2Cl": {"fastest_at_400_°C": "Al(CH3)2Cl → Al(CH3)Cl + CH3", "doubts": ["Some of these results are doubtful; see the notes after them."], "log10 of a ceiling on the calculated channels' forward rate per second at 200, 300 and 400 °C": {"ωB97M-V": [-21.8, -14.8, -9.9], "PBE0-D3(BJ)": [-19.4, -12.7, -8.2], "r²SCAN-D4": [-18.0, -11.5, -7.2], "ωB97M(2)": [-21.3, -14.4, -9.6], "CCSD(T)": [-20.6, -13.8, -9.1]}, "notes_on_the_results": {"doubts": ["The splitting of Al2(CH3)4Cl2 isn't counted as decomposition. In ωB97M-V, 0.942% of the formula units in 10 Pa are single Al(CH3)2Cl at 100 °C, and 100% at 400 °C. The total lacks their reactions with each other, and the oligomers' own channels."]}}, "H2": {"fastest_at_400_°C": "H2 → 2 H", "log10 of a ceiling on the calculated channels' forward rate per second at 200, 300 and 400 °C": {"ωB97M-V": [-39.8, -31.6, -25.8], "PBE0-D3(BJ)": [-38.0, -30.1, -24.5], "r²SCAN-D4": [-39.4, -31.3, -25.6], "ωB97M(2)": [-39.8, -31.6, -25.8], "CCSD(T)": [-40.2, -31.9, -26.1]}}}}, "simulated_growth": {"about": "Simulated every 25 °C. Growth is the metal's atoms a nm² in the last cycle, and counts from 0.15. It's unlimited, as in chemical vapour deposition, if it's over 30 or if a dose of the precursor by itself still deposits over a quarter as much after 200 to 1,900 s of it, on the shared steps, which lack any traps or routes that this cycle's add. That deposit may then still be changing, by tenfold or more. What one reactant deposits otherwise is named at about that share, and etching is a net loss of the metal. Such rates assume an endless supply of gas. Self-limited growth needn't be saturated, since the cycle may clear the residues that stop a reactant by itself. A window is where growth is self-limited, the metal's share of the deposit is within 9 at.% of the film's, the precursor doesn't go on depositing with its residues, and no foreign solid is named. One is named only if it's favoured at the end of every dose (in unlimited growth, of the precursor's), among the elements and the incomplete set of compounds, nearly all binary, that were calculated. The face also has to hold over one atom a nm² of each of its foreign elements, even if only in whole ligands, so a solid may be favoured within a window too. Of several, the one that gains most for each of its atoms is named, though another may be more stable. Where the cycles swing, and no solid passes that test in all of them, one that passes it in over half of them is named. All four functionals put every checked deposition from a halide, a carbonyl or RuO4 too far uphill, by about half of its enthalpy's mean size, so a lack of growth, or etching, may be false even where they agree.", "doubt": "As the precursor lands, a ligand already lets go of much of its hold on the metal, so its binding includes that, and its first barriers aren't those of the whole molecule. Whether a search finds such a form is partly chance, and can make similar precursors' binding differ by over 2 eV. The precursor's carbon has no sink in the model's main runs, so any that stays shuts the face, and limits the growth by assumption. A lack of deposition by the precursor alone, or a window's upper end, is therefore no sign that it's stable. In the other limit, if its carbon can also become graphite with no barrier, which may be too easy, the precursor alone still stops up to 650 °C in rev-vdW-DF2. Other residues, or fragments that don't reach bare C, can still shut the face, so that is no sign of stability either. Near or below the simulated amounts of F* and O*, DFT's layers rebuild the face or react, so their saturation is unsure, and a real face may go on reacting.", "rev-vdW-DF2": {"outcomes": {"50 to 225 °C": "no growth of CuAl, with solid Al2O3 favoured", "250 °C": "no growth of CuAl, with solid C favoured", "275 to 450 °C": "no growth of CuAl, with solid Al2O3 favoured", "475 °C": "self-limited growth, off the film's composition, with solid Al2O3 favoured", "500 °C": "growth, off the film's composition, with solid Al2O3 favoured; the co-reactant by itself, from the clean face, goes on depositing its own metal", "525 to 575 °C": "growth, off the film's composition; the co-reactant by itself, from the clean face, goes on depositing its own metal", "600 °C": "growth; the co-reactant by itself, from the clean face, goes on depositing its own metal", "625 °C": "growth, off the film's composition; the co-reactant by itself, from the clean face, goes on depositing its own metal", "650 °C": "the cycles deposit an excess of the co-reactant's metal, off the film's composition; the co-reactant by itself, from the clean face, goes on depositing its own metal"}, "°C": [100, 150, 200, 250, 300, 350, 400], "Cu in a cycle": [0, 0, 0, 0, 0.0064, 0.012, 0.0065], "Al in a cycle": [0, 0, 0, 0, 0, 0.0057, 0], "Cu from the precursor alone, with no sink for its carbon": [0, 0, 0, 0, 0, 0, 0], "Cu from the precursor alone, if its residues can form solids, and its carbon graphite, with no barrier": [0, 0, 0, 0, 0, 0, 0], "still_changing_in_the_last_cycle": "350 to 375 °C", "where_the_film_loses_almost_only_Al,_which_can't_last": "125 °C", "where_the_layer_swings_from_cycle_to_cycle_so_that_the_last_ones'_mean_is_given": "625 °C", "C left in broken ligands by its first dose": [6.2, 5.8, 5.7, 5.6, 5.4, 5.2, 5.1], "at_400_°C_where_the_cycles_give_no_growth": {"left_on_each_nm2": {"O*": 8.1, "Cu*": 1.4, "Cl*": 1.3, "F*": 0.083}, "most_limiting_step": "AlCl* → AlCl(g), in the dose and purge of Al(CH3)2Cl. Its barrier on the bare face is 1.90 eV. Made ten times faster both ways, it raises the growth a few cycles later from 0.0065 to 0.011, the most of 34 tried that pile up no residue. Over the last 20 of 200 more cycles the mean growth is 0.013 with that haste, and 0.0065 without."}}, "r²SCAN+rVV10": {"outcomes": {"50 to 275 °C": "no growth of CuAl, with solid Al2O3 favoured", "300 to 525 °C": "the cycles deposit an excess of the co-reactant's metal, with solid Al2O3 favoured; the co-reactant by itself, from the clean face, goes on depositing its own metal", "550 to 625 °C": "the cycles deposit an excess of the co-reactant's metal, off the film's composition, with solid Al2O3 favoured; the co-reactant by itself, from the clean face, goes on depositing its own metal", "650 °C": "the cycles deposit an excess of the co-reactant's metal, off the film's composition; the co-reactant by itself, from the clean face, goes on depositing its own metal"}, "°C": [100, 150, 200, 250, 300, 350, 400], "Cu in a cycle": [0, 0, 0, 0, 0.007, 0.016, 0], "Al in a cycle": [0, 0, 0, 0.033, 1.0, 11, 73], "Cu from the precursor alone, with no sink for its carbon": [0, 0, 0, 0, 0, 0, 0], "Cu from the precursor alone, if its residues can form solids, and its carbon graphite, with no barrier": [0, 0, 0, 0, 0, 0, 0], "atoms from Al(CH3)2Cl alone, in one dose after a long exposure of the clean face": [0, 0, 0, 0, 0.25, 3.4, 65], "still_changing_in_the_last_cycle": "250 and 350 to 375 °C", "C left in broken ligands by its first dose": [6.0, 5.7, 5.7, 5.7, 5.6, 5.5, 5.3], "at_275_°C_where_the_cycles_give_no_growth": {"left_on_each_nm2": {"Al*": 8.1, "F*": 7.5, "O*": 3.1, "Cl*": 1.4}, "most_limiting_step": "The face is still slowly filling with O, of which the doses remove less than they bring."}}, "optB88-vdW": {"outcomes": {"50 to 250 °C": "no growth of CuAl, with solid Al2O3 favoured", "275 °C": "no growth of CuAl, with solid C favoured", "300 to 450 °C": "no growth of CuAl, with solid Al2O3 favoured", "475 °C": "no growth of CuAl, with solid Al2O3 favoured; the co-reactant by itself, from the clean face, goes on depositing its own metal", "500 to 525 °C": "growth, off the film's composition, with solid Al2O3 favoured; the co-reactant by itself, from the clean face, goes on depositing its own metal", "550 °C": "growth, off the film's composition, with solid AlF3 favoured; the co-reactant by itself, from the clean face, goes on depositing its own metal", "575 to 600 °C": "growth, off the film's composition; the co-reactant by itself, from the clean face, goes on depositing its own metal", "625 to 650 °C": "growth; the co-reactant by itself, from the clean face, goes on depositing its own metal"}, "°C": [100, 150, 200, 250, 300, 350, 400], "Cu in a cycle": [0, 0, 0, 0, 0, 0.0063, 0.013], "Al in a cycle": [0, 0, 0, -0.018, 0, 0, 0.0058], "Cu from the precursor alone, with no sink for its carbon": [0, 0, 0, 0, 0, 0, 0], "Cu from the precursor alone, if its residues can form solids, and its carbon graphite, with no barrier": [0, 0, 0, 0, 0, 0, 0.014], "still_changing_in_the_last_cycle": "425 to 450 and 500 °C", "where_the_layer_swings_from_cycle_to_cycle_so_that_the_last_ones'_mean_is_given": "650 °C", "C left in broken ligands by its first dose": [6.3, 5.8, 5.5, 5.2, 5.1, 5.1, 5.0], "at_400_°C_where_the_cycles_give_no_growth": {"left_on_each_nm2": {"O*": 5.5, "Cu*": 3.5, "F*": 3.3, "Cl*": 1.6}, "most_limiting_step": "The face is still slowly filling with O, of which the doses remove less than they bring."}}, "RPBE": {"outcomes": {"50 to 250 °C": "no growth of CuAl, with solid Al2O3 favoured", "275 to 300 °C": "no growth of CuAl, with solid C favoured", "325 °C": "no growth of CuAl, with solid Al2O3 favoured", "350 to 400 °C": "no growth of CuAl, with solid C favoured", "425 °C": "no growth of CuAl, with solid C favoured; the co-reactant by itself, from the clean face, goes on depositing its own metal", "450 to 500 °C": "no growth of CuAl, with solid Al2O3 favoured; the co-reactant by itself, from the clean face, goes on depositing its own metal", "525 to 550 °C": "growth, off the film's composition, with solid Al2O3 favoured; the co-reactant by itself, from the clean face, goes on depositing its own metal", "575 to 600 °C": "growth, off the film's composition; the co-reactant by itself, from the clean face, goes on depositing its own metal", "625 °C": "growth; the co-reactant by itself, from the clean face, goes on depositing its own metal", "650 °C": "growth, off the film's composition; the co-reactant by itself, from the clean face, goes on depositing its own metal"}, "°C": [100, 150, 200, 250, 300, 350, 400], "Cu in a cycle": [0, 0, 0, 0, 0, 0, 0.01], "Al in a cycle": [0, 0, 0, 0, 0, 0.0064, 0.042], "Cu from the precursor alone, with no sink for its carbon": [0, 0, 0, 0, 0, 0, 0], "Cu from the precursor alone, if its residues can form solids, and its carbon graphite, with no barrier": [0, 0, 0, 0, 0, 0, 0], "still_changing_in_the_last_cycle": "425 and 475 °C", "C left in broken ligands by its first dose": [3.8, 3.7, 3.7, 3.6, 3.6, 3.5, 3.4], "at_400_°C_where_the_cycles_give_no_growth": {"left_on_each_nm2": {"O*": 4.7, "Al*": 2.9, "F*": 1.1, "CCCCC*": 0.77}, "most_limiting_step": "The face is still slowly filling with O, of which the doses remove less than they bring."}}, "rev-vdW-DF2, if every adsorbate crowds every other": {"50 to 325 °C": "no growth of CuAl, with solid Al2O3 favoured", "350 °C": "no growth of CuAl, with solid C favoured", "375 to 575 °C": "no growth of CuAl, with solid Al2O3 favoured", "600 °C": "self-limited growth", "625 °C": "self-limited growth, off the film's composition", "650 °C": "self-limited growth"}, "rev-vdW-DF2, if a metal atom can join or leave the film with one halogen, as at a kink": {"50 to 225 °C": "no growth of CuAl, with solid Al2O3 favoured", "250 °C": "no growth of CuAl, with solid C favoured", "275 to 450 °C": "no growth of CuAl, with solid Al2O3 favoured", "475 °C": "self-limited growth, off the film's composition, with solid Al2O3 favoured", "500 °C": "growth, off the film's composition, with solid Al2O3 favoured; the co-reactant by itself, from the clean face, goes on depositing its own metal", "525 to 575 °C": "growth, off the film's composition; the co-reactant by itself, from the clean face, goes on depositing its own metal", "600 °C": "growth; the co-reactant by itself, from the clean face, goes on depositing its own metal", "625 °C": "growth, off the film's composition; the co-reactant by itself, from the clean face, goes on depositing its own metal", "650 °C": "the cycles deposit an excess of the co-reactant's metal, off the film's composition; the co-reactant by itself, from the clean face, goes on depositing its own metal"}}, "one_simulated_cycle": {"about": "Cycle 100 of rev-vdW-DF2's simulation at 475 °C, on each nm². Only the largest amounts are given.", "doses": [{"dose": "Cu(hfac)(vtms)", "gases_given_off_less_taken_up": {"Cu(hfac)(vtms)(g)": -0.17, "vtms(g)": 0.17, "AlCl(g)": 0.056, "HF(g)": 0.01, "H2(g)": 0.005}, "left_after_its_purge": {"O*": 6.5, "Cu*": 4.1, "F*": 1.7, "CCCHC(C)O*": 0.14}, "change_in_solids": {"Cu3Al(s)": 0.036, "Cu9Al4(s)": -0.022}}, {"dose": "Al(CH3)2Cl", "gases_given_off_less_taken_up": {"Al(CH3)2Cl(g)": -400000, "Al(CH3)3(g)": 200000, "Al(CH3)Cl2(g)": 200000, "CH3(g)": 660, "AlCl(g)": 330, "AlCl3(g)": 73, "[Al(CH3)2Cl]2(g)": -15}, "left_after_its_purge": {"O*": 6.4, "Cu*": 3.3, "F*": 1.7, "Cl*": 0.98, "CCCCC*": 0.18, "C*": 0.067}, "change_in_solids": {"Cu9Al4(s)": 0.11, "Cu3Al(s)": -0.083}}, {"dose": "H2", "gases_given_off_less_taken_up": {"H2(g)": -1.2, "HF(g)": 1.0, "C2H2(g)": 0.33, "AlCl(g)": 0.24, "HCl(g)": 0.13, "CH3(g)": 0.12, "CO(g)": 0.063}, "left_after_its_purge": {"O*": 6.3, "Cu*": 3.8, "F*": 0.66, "Cl*": 0.61}, "change_in_solids": {"Cu9Al4(s)": -0.071, "Cu3Al(s)": 0.05}}]}, "simulated_window_up_to_400_°C": {"rev-vdW-DF2": "none", "r²SCAN+rVV10": "none", "optB88-vdW": "none", "RPBE": "none", "agreement": "No functional has one.", "rev-vdW-DF2, if every adsorbate crowds every other": "none", "rev-vdW-DF2, if the steps whose tops weren't found have no barrier": "none", "rev-vdW-DF2, if a metal atom can join or leave the film with one halogen, as at a kink": "none"}}